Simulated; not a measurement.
{"formula": "La2RhSi", "space_group": "P2_1/m", "property": "orbital make-up of the electronic states", "method": {"name": "r²SCAN, with Löwdin's projections of the states", "program": "our DFT code", "known_error": "In our tests on 61 crystals, our DFT code and VASP agreed within 0.05 eV on a centre and 1 point on a share nine times in ten, but another choice of orbitals often changes a share by 10 to 60% of itself, and typically moves a centre by 0.1 eV, or by 0.3 for an early metal's d and 0.7 for a metal's p."}, "notes": ["Our DFT code projects the states on free atoms' orbitals, made orthogonal by Löwdin's method, and our own script averages over energy, so counts and shares are approximate.", "A shell's centre is the mean energy of the middle 80% of its filled states, over all its element's atoms, and its marks are the means around their 10% and 90% points. Its count includes its share of the bonds, so a formally empty shell has one too.", "Energies are from the Fermi level, and states are counted down to −12 eV, or −17 for La 5d and Si 3p. A shell may have gaps between its marks, so its centre is a mean and needn't be a level. Weight in a distant band can pull a mark far out, and the centre too.", "Densities of states are of both spins, and are converged to about 5%, except beside narrow peaks and in dips. Those at the Fermi level are averaged over about 0.1 eV, so beside a steep edge they take in its tail.", "The rest of the states lies in shells that aren't named, such as most elements' outer s, or in no orbital, as between the atoms. Most metals' empty p shells aren't projected on, so their neighbours' counts and shares take in part of that weight.", "The d shell of La is wide enough to take in part of the neighbours' states, so its weight in the filled states and at the Fermi level can be too high.", "The f shell of La is empty in the free atom, so its count is mixed in from other states, and its weight in the filled states and at the Fermi level depends much on the projection."], "values": {"filled_shells": {"La 5d": {"electrons_per_atom": 2.2, "centre_eV": -2.0, "lower_mark_eV": -5.2, "upper_mark_eV": -0.3}, "La 4f": {"electrons_per_atom": 0.2, "centre_eV": -1.74, "lower_mark_eV": -3.7, "upper_mark_eV": -0.3}, "Rh 4d": {"electrons_per_atom": 8.3, "centre_eV": -2.71, "lower_mark_eV": -3.7, "upper_mark_eV": -1.4}, "Si 3p": {"electrons_per_atom": 2.9, "centre_eV": -2.38, "lower_mark_eV": -3.9, "upper_mark_eV": -0.7}}, "states_at_the_fermi_level_per_eV_per_atom": 0.77, "mean_states_per_eV_per_atom_in_ranges_from_the_fermi_level": {"−1.5 to 0 eV": 0.77, "−0.3 to 0 eV": 0.73, "0 to 0.3 eV": 0.81, "0 to 1.5 eV": 0.87}, "shares_at_the_fermi_level_percent": {"La 5d": 62, "Rh 4d": 11, "Si 3p": 9, "La 4f": 6, "the rest": 13}, "states_at_the_fermi_level_per_eV_per_atom_of_its_element": {"La 5d": 0.96, "La 4f": 0.085, "Rh 4d": 0.33, "Si 3p": 0.27}}, "structure": {"cell": {"a": 5.406, "b": 4.45, "c": 8.466, "beta": 98.45}, "sites": [["La", "2e", 0.2269, 0.25, 0.406], ["La", "2e", 0.7221, 0.25, 0.9432], ["Rh", "2e", 0.65, 0.25, 0.293], ["Si", "2e", 0.188, 0.25, 0.767]], "relaxed_in": "r²SCAN", "starting_structure": "a calculated one from the Alexandria database"}, "ground_state": {"method": "r²SCAN", "program": "our DFT code", "energy_above_hull_meV_per_atom": 35, "magnetic_order": "none"}, "notes_on_the_results": {"notes": ["Within 1.5 eV of the Fermi level the density of states, per eV and atom and averaged over about 0.1 eV, is highest (1.32) at −1.40 eV. It stays above half of that from −1.58 to −1.07 eV, which reaches beyond those 1.5 eV. Within 1.5 eV of the Fermi level it is lowest (0.43) at −0.40 eV."]}, "run_times": {"this_property": ["Our DFT code, r²SCAN single point with density of states (8 atoms, 280 k-points, 1,440-point k-mesh for the density of states): 21 s on 16 vCPUs (AMD EPYC)."]}}